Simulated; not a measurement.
{"property": "capture of carriers at a defect's level", "host": "hafnon, HfSiO₄", "formula": "HfSiO4", "space_group": "I4_1/amd", "defect": "Sb on a site of Hf", "symbol": "Sb_Hf", "level": "(0/-1)", "series": ["Capture at the levels of Sb_Hf in hafnon, HfSiO₄", "Capture at the (0/-1) level of Sb_Hf in hafnon, HfSiO₄, alone and with a neighbouring defect", "Capture at the (0/-1) level of defects on a site of Hf in hafnon, HfSiO₄", "Capture at the (0/-1) level of Sb on a cation's site, in several hosts"], "method": "Every value is calculated by DFT, and not measured, in our plane-wave PAW DFT code. Each is under its method's name: the screened hybrid HSE06; DD-r²SCAN, which is r²SCAN with a share of 1/ε∞ = 0.269 of unscreened exact exchange; the middle-range hybrid HISS; or plain r²SCAN, whose gap is too narrow. The cell has 180 sites, on r²SCAN's lattice, with one mean-value k-point and smooth cutoffs centred on 510 eV (HSE06 and HISS) and 540 eV (DD-r²SCAN and r²SCAN). Each charge's start came from a search of many sites, shapes and spins in r²SCAN and HSE06. HSE06 relaxed those starts. To find two states that a downhill path joins, one charge's structure is then given the other charge and relaxed. Each method relaxed both states at those spins, and followed each along the line through the minima, with closed shells kept unpolarised. Lower electronic states were searched for at both minima's structures, and not at the other points. The points take a looser SCF tolerance than the default, which moved a test's energy by under 0.2 meV. Where the carrier leaves its orbital on the defect, the difference of the two curves is extended as a straight line. Levels have Kumagai and Oba's correction (Phys. Rev. B 89, 195205), and count from that method's own band edges. The ions beyond the cell are added, as a second vibration that a point charge displaces, to the relaxation energies, Huang–Rhys factors, light, barriers and cross-sections. Cross-sections follow Alkauskas, Yan and Van de Walle (Phys. Rev. B 90, 075202), on each method's anharmonic curves. All take HSE06's electron–phonon coupling with the bands within 26 meV of the edge, uncorrected for the cell's charge, and a point charge's Sommerfeld factor at HSE06's harmonic mean mass. That analysis is by our own code. There is no spin–orbit coupling, dispersion term, vibrational entropy or narrowing of the gap by vibrations.", "lab_check": {"result": "This kind missed most of the marks that were set before it was compared with measurements. Only its levels passed. The figures are HSE06's, mostly for Si, Ge and GaN, and no gate oxide or silicon nitride was checked.", "levels": "Passed in HSE06 and DD-r²SCAN, and missed in the other two. 55 of 57 were found, and missed by 0.13 eV on average (10% of the gap), and by up to 0.67. DD-r²SCAN's missed by 0.13, HISS's by 0.18 and r²SCAN's by 0.28. Differences within a host missed by 0.14 eV, which is 90% of their mean size, though those over 0.2 eV had the right sign in 93% of pairs. The only three in oxides (Ga₂O₃ and ZnO) were all about 0.4 eV too shallow (34 to 71% of their depth). HSE06's gaps of GaN and AlN are 8% too narrow, and the other hybrids' 5 to 16% too wide. Oxides' gaps may be further off.", "relaxation_energies": "Missed. 20 were too large by 0.17 eV on average (53% of the measured mean), as an offset and not a factor, and the other hybrids' were larger still. In GaN about 0.07 eV of that comes from how the measured ones are defined. Changes within a host were good to 28%, and those over 0.1 eV had the right sign in 96% of pairs. Ten phonon energies were 37% too low, largely as they leave out the ions beyond the cell.", "light": "Missed. All 16 energies were too low, by 0.45 eV on average (17%; DD-r²SCAN's missed by 12% and HISS's by 11%) and by up to 1.3 in ZnO, though changes over 0.2 eV within a host all had the right sign. Ten widths in GaN were within 11% on average, but their order was unreliable.", "cross_sections": "Missed badly. 30 of 44 got a value. The 16 that release under three times their relaxation energy were off by a median factor of 10, and by up to 10⁵. The other 14 were off by a median factor of about 6,000, and by up to 10¹⁰ or more, nearly all too low, as were all 7 at attractive centres.", "barriers": "Missed. The cross-sections' own had a value for only 11, which missed by 0.02 eV on average, or as much as their size. Of the 16 classical barriers on the curves, 8 were under 0.1 eV, and the rest were 0.12 to 2.3 eV. So a high barrier or a small cross-section here doesn't show that the real capture is slow."}, "known_error": "A random sample, of 69 levels of 25 defects, was repeated in HSE06 in a cell about twice as large, at one k-point. In gaps over 2 eV the levels moved by 0.3% of the gap on average, the relaxation energies by 1.5% of their mean and the barriers by 5% of theirs. In narrower gaps those were 1.3%, 7% and 27%, the last mostly in a few cases. Cross-sections typically moved under twofold, but at worst by over 10⁵ (in Ge). By the later, fuller set of those repeats, about one in nine distances between the minima, and one in seven Huang–Rhys factors, moved by 10% or more. Searching 26 crossings in all coordinates changed their barriers by about 20% of their mean, and lowered 5 by over 0.1 eV. In a small cell, VASP's HSE06 repeated 172 sums of the two relaxation energies to 0.3% of their mean in the wider gaps, and to 0.5% in the narrower. In one more it ended in another electronic state, and was 55% higher. A barrier that rests on an extended curve is rough. Searching 47 defects again, with three times the random moves, found a state that was over 0.1 eV lower at 5 of their 154 stable charges (3%), all in oxides.", "definitions": "Q is the mass-weighted distance along the straight line from the higher charge's minimum (x = 0) to the lower's (x = 1). A charge's relaxation energy is its energy at the other's structure above its own minimum. Its phonon energy is from the cell's curvature along Q about that minimum, and its Huang–Rhys factor counts the phonons in its relaxation. A barrier on the curves is the least classical energy at which the two states meet, with the carrier at its band's edge. Tunnelling or a crossing off the line can make a real activation energy far lower, and a repulsive centre's field adds to it. Marcus's is (released − λ)²/4λ, for the mean relaxation energy λ, where the two are within twofold. A capture is inverted if it releases more than the final charge's relaxation energy. Light's energies are vertical ones, between the level and that band's edge. They're given where they lie in the gap and both charges keep the carrier on the defect, and don't show that it glows. A width is at half height, for a Gaussian. It takes one vibration along the line for all those in the cell, and so is narrower than they would give wherever soft and stiff ones both take part. A cross-section is for direct capture by many phonons alone, into one final structure, and is the coefficient over √(3kT/m), with the density-of-states mass. It leaves out capture through excited or hydrogen-like states, other vibrations, Auger capture and light, so a real one can be far larger. The carrier is taken to be in its band, though many oxides trap holes by themselves. A host's atom between the sites, with an empty site beside it, has sometimes just swung aside by about 1 Å, with its bonds whole. A small v is a vacancy.", "notes_with_values_in_HSE06_unless_they_name_another_method": ["Some of these results are doubtful; see the notes after them."], "band_gap_eV": {"HSE06": 7.24, "DD-r²SCAN": 8.59, "HISS": 8.21, "r²SCAN": 5.99}, "level_above_valence_band_eV": {"HSE06": 3.15, "DD-r²SCAN": 3.94, "HISS": 3.77, "r²SCAN": 2.46}, "distance_between_the_minima_u½Å": {"HSE06": 1.73, "DD-r²SCAN": 1.81, "HISS": 1.84, "r²SCAN": 1.67}, "longest_move_of_an_atom_Å": {"HSE06": 0.1, "DD-r²SCAN": 0.11, "HISS": 0.11, "r²SCAN": 0.1}, "part_of_each_relaxation_energy_from_ions_beyond_the_cell_eV": 0.31, "states": [{"charge": 0, "net_spin_μB": 1, "structure_in_HSE06": "One Sb lies on an 8-fold site of Hf, with 8 O at 2.15 to 2.31 Å.", "relaxation_energy_eV": {"HSE06": 1.12, "DD-r²SCAN": 1.21, "HISS": 1.25, "r²SCAN": 1.04}, "phonon_energy_meV": {"HSE06": 50, "DD-r²SCAN": 50, "HISS": 50, "r²SCAN": 49}, "Huang_Rhys_factor": {"HSE06": 20.0, "DD-r²SCAN": 21.0, "HISS": 22.0, "r²SCAN": 18.0}}, {"charge": -1, "net_spin_μB": 0, "structure_in_HSE06": "One Sb lies on an 8-fold site of Hf, with 8 O at 2.24 to 2.41 Å.", "relaxation_energy_eV": {"HSE06": 1.22, "DD-r²SCAN": 1.32, "HISS": 1.36, "r²SCAN": 1.14}, "phonon_energy_meV": {"HSE06": 49, "DD-r²SCAN": 49, "HISS": 50, "r²SCAN": 49}, "Huang_Rhys_factor": {"HSE06": 22.0, "DD-r²SCAN": 24.0, "HISS": 24.0, "r²SCAN": 20.0}}], "electron_capture": {"reaction": "Sb_Hf(0) + e⁻ → Sb_Hf(-1)", "centre": "neutral", "energy_released_eV": {"HSE06": 4.09, "DD-r²SCAN": 4.65, "HISS": 4.44, "r²SCAN": 3.54}, "Marcus's_barrier_eV": {"HSE06": 1.82, "DD-r²SCAN": 2.26, "HISS": 1.88, "r²SCAN": 1.37}, "emitted_light_eV": {"HSE06": 2.87, "DD-r²SCAN": 3.33, "HISS": 3.08, "r²SCAN": 2.4}, "its_width_at_0_K_eV": {"HSE06": 0.66, "DD-r²SCAN": 0.68, "HISS": 0.69, "r²SCAN": 0.64}, "absorbed_light_that_frees_the_carrier_eV": {"HSE06": 5.22, "DD-r²SCAN": 5.86, "HISS": 5.7, "r²SCAN": 4.58}, "doubts_on_the_cross_section": "In HSE06 the capture releases over three times its relaxation energy, where one vibration gives far too little, and other routes usually take over.", "direct_multiphonon_cross_section_at_300_K_cm²": {"HSE06": "under 1e-24", "DD-r²SCAN": "under 1e-24", "HISS": "under 1e-24", "r²SCAN": "under 1e-24"}, "in_HSE06": {"coupling_eV_per_u½Å": 0.0035, "coupling_taken_at": "Sb_Hf(-1)", "Sommerfeld_factor_at_300_K": 1.0}}, "hole_capture": {"reaction": "Sb_Hf(-1) + h⁺ → Sb_Hf(0)", "centre": "attractive", "energy_released_eV": {"HSE06": 3.15, "DD-r²SCAN": 3.94, "HISS": 3.77, "r²SCAN": 2.46}, "Marcus's_barrier_eV": {"HSE06": 0.84, "DD-r²SCAN": 1.41, "HISS": 1.16, "r²SCAN": 0.43}, "emitted_light_eV": {"HSE06": 2.03, "DD-r²SCAN": 2.72, "HISS": 2.51, "r²SCAN": 1.42}, "its_width_at_0_K_eV": {"HSE06": 0.6, "DD-r²SCAN": 0.61, "HISS": 0.62, "r²SCAN": 0.57}, "absorbed_light_that_frees_the_carrier_eV": {"HSE06": 4.37, "DD-r²SCAN": 5.25, "HISS": 5.13, "r²SCAN": 3.6}, "doubts_on_the_cross_section": "The coupling along the line is very weak, as it is where symmetry forbids it, so other vibrations, or a band just past the edge, may carry the capture. An attractive centre often captures much faster through its hydrogen-like states.", "direct_multiphonon_cross_section_at_300_K_cm²": {"HSE06": "under 1e-24", "DD-r²SCAN": "under 1e-24", "HISS": "under 1e-24", "r²SCAN": 4.8e-22}, "in_HSE06": {"coupling_eV_per_u½Å": 0.0002, "coupling_taken_at": "Sb_Hf(0)", "Sommerfeld_factor_at_300_K": 21.0}}, "agreement_between_methods": {"the_level_lies": {"in the gap's lower half": "HSE06, DD-r²SCAN, HISS and r²SCAN"}, "the_lower_barrier_on_the_curves_is": {"the hole's": "HSE06 and r²SCAN", "neither, within 0.05 eV or both too high": "DD-r²SCAN and HISS"}, "the_electron's_capture_is": {"inverted": "HSE06, DD-r²SCAN, HISS and r²SCAN"}, "the_hole's_capture_is": {"inverted": "HSE06, DD-r²SCAN, HISS and r²SCAN"}, "range_of_λ_among_the_hybrids_as_percent_of_its_mean": 11}, "atoms_in_HSE06": {"orbital_that_takes_the_carrier": "By Löwdin's projections at x = 0.5 and one k-point, which can make like atoms differ, it has 42% on Sb1 (mostly s), 7% on O4 (mostly p), 7% on O3 (mostly p), 7% on O2 (mostly p) and 7% on O1 (mostly p), and 1% on the half of the atoms that is furthest from the defect.", "bonds_and_near_distances_that_change_most_Å_from_0_to_-1": ["O5–Sb1 2.311 → 2.409", "O6–Sb1 2.311 → 2.409", "O8–Sb1 2.312 → 2.410", "O7–Sb1 2.312 → 2.409", "O2–Sb1 2.148 → 2.243", "O1–Sb1 2.148 → 2.243"], "columns": "atom | place at x = 0, in Å from the defect's middle | move to x = 1, in Å | moments at x = 0 and 1, in μB | Bader charges likewise", "nearest_atoms": ["Sb1 | 0.00 0.00 0.00 | 0.00 0.00 0.00 | 0.34 0.00 | 2.65 2.21", "O1 | -2.11 0.00 0.39 | -0.10 0.00 -0.01 | 0.08 0.00 | -1.50 -1.54", "O2 | 2.11 0.00 0.39 | 0.10 0.00 -0.01 | 0.08 0.00 | -1.50 -1.54", "O3 | 0.00 -2.11 -0.39 | 0.00 -0.10 0.01 | 0.08 0.00 | -1.50 -1.54", "O4 | 0.00 2.11 -0.39 | 0.00 0.10 0.01 | 0.08 0.00 | -1.50 -1.54", "O5 | 0.00 -1.23 1.96 | 0.00 -0.04 0.09 | 0.05 0.00 | -1.52 -1.54", "O6 | 0.00 1.23 1.96 | 0.00 0.04 0.09 | 0.05 0.00 | -1.52 -1.54", "O7 | -1.23 0.00 -1.96 | -0.04 0.00 -0.09 | 0.05 0.00 | -1.52 -1.54", "O8 | 1.23 0.00 -1.96 | 0.04 0.00 -0.09 | 0.05 0.00 | -1.52 -1.54"]}, "curves_in_HSE06": {"columns": "x | Q in u½Å | the cell's energy in eV above its own minimum, of Sb_Hf(0) | of Sb_Hf(-1). Brackets mark a point that the curve leaves out, as one charge's electrons are changing their state there or before it, and a dash one that wasn't obtained.", "points": ["-1.62 | -2.82 | 2.609 | (6.579)", "-1.21 | -2.10 | 1.411 | 4.682", "-0.81 | -1.40 | 0.612 | 3.099", "-0.40 | -0.70 | 0.149 | 1.838", "0.00 | 0.00 | 0.000 | 0.915", "0.25 | 0.43 | 0.054 | 0.509", "0.50 | 0.87 | 0.212 | 0.223", "0.75 | 1.30 | 0.468 | 0.055", "1.00 | 1.73 | 0.818 | 0.000", "1.40 | 2.42 | 1.549 | 0.135", "1.84 | 3.19 | 2.599 | 0.592", "2.30 | 4.00 | 3.911 | 1.391", "2.80 | 4.86 | (5.481) | 2.590"]}, "host_crystal": {"primitive_cell_Å": ["3.2906 3.2906 2.9854", "-3.2906 -3.2906 2.9854", "3.2906 -3.2906 -2.9854"], "supercell_matrix": [[3, 1, 1], [-1, 0, 2], [-2, -3, -2]], "nearest_image_Å": 13.7, "means_over_directions_in_r²SCAN": {"optical_permittivity": 3.72, "static_permittivity": 11.6, "mean_longitudinal_optical_phonon_meV": 95}, "masses_of_one_band_and_valley_in_HSE06": {"electron": {"density_of_states": 6.1, "harmonic_mean": 2.6}, "hole": {"density_of_states": 3.6, "harmonic_mean": 2.3}}}, "notes_on_the_results": {"notes_with_values_in_HSE06_unless_they_name_another_method": ["Sb_Hf(0) is never the lowest charge (a negative U), by at least 0.06 eV: +1 and -1 are equal at 3.21 eV from the valence band's edge."]}, "run_times": ["HSE06 relaxation and search for lower electronic states in our DFT code, 3 runs (180 atoms): 32 to 42 s each on one H100.", "HSE06 in our DFT code: both charges' relaxations, the points of both curves, and the searches for lower electronic states (180 atoms): 227 s on one H100.", "HSE06 relaxation of the perfect supercell, and band edges in the primitive cell, in our DFT code (180 atoms): 23 s on one H200.", "HSE06 electron–phonon couplings with the band edges in our DFT code (180 atoms): 276 s on one H100.", "DD-r²SCAN in our DFT code: both charges' relaxations, the points of both curves, and the searches for lower electronic states (180 atoms): 287 s on one H100.", "DD-r²SCAN relaxation of the perfect supercell, and band edges in the primitive cell, in our DFT code (180 atoms): 21 s on one H200.", "HISS in our DFT code: both charges' relaxations, the points of both curves, and the searches for lower electronic states (180 atoms): 360 s on one H100.", "HISS relaxation of the perfect supercell, and band edges in the primitive cell, in our DFT code (180 atoms): 57 s on one H200.", "r²SCAN in our DFT code: both charges' relaxations, the points of both curves, and the searches for lower electronic states (180 atoms): 1,286 s on 32 vCPUs (Intel Xeon).", "r²SCAN relaxation of the perfect supercell, and band edges in the primitive cell, in our DFT code (180 atoms): 29 s on 32 vCPUs (AMD EPYC)."]}